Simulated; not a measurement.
{"property": "XPS core-level shifts at a defect", "host": "monoclinic HfO₂", "formula": "HfO2", "space_group": "P2_1/c", "defect": "In on a site of Hf next to Ta on a site of Hf", "symbol": "In_Hf–Ta_Hf(0)", "charge": 0, "series": ["Core-level shifts of In in monoclinic HfO₂", "Core-level shifts of Ta in monoclinic HfO₂", "Core-level shifts of the host's atoms around a guest on a site of Hf next to Ta on a site of Hf in monoclinic HfO₂"], "method": "Every value is calculated by DFT, and not measured, in the plane-wave PAW program VASP 6.6.1. The cell has 144 sites, on a lattice from r²SCAN in our DFT code, with one mean-value k-point, a cutoff of 410 eV and the PAW files Hf_sv_GW, In_d, O and Ta_pv. The start is the lowest state of this charge in an earlier search of many sites, shapes and spins, in r²SCAN and HSE06. Its relaxation is in the meta-GGA r²SCAN, as a closed shell. That state's bonds, charges and core levels are used to choose at most three atoms, within 5.5 Å of the defect. On that structure, r²SCAN, the screened hybrid HSE06 and the GGA PBEsol give each one's binding energy as the difference of two total energies (ΔSCF), without and with a whole core hole. Its electron leaves the cell, the valence electrons relax, and the atoms and the other core electrons are held. The hole has no spin, and there is no spin–orbit coupling. Such an energy holds a constant of the PAW file, so only its shift is given, from a reference in the same supercell. Our own code aligns each cell with the perfect one by its far atoms' core levels, and takes out the potential of a charged defect's images, as Kumagai and Oba's point charges (Phys. Rev. B 89, 195205) in the crystal's calculated static permittivity. Bader charges are from critic2, with the smooth valence density summed in the whole density's basins, so they can differ from all-electron ones. The warm-ups start from neutral atoms' density, which in a charged cell draws a harmless warning from VASP's mixer (BRMIX).", "definitions": "A positive shift is to a higher binding energy. It's that between two peaks of one sample, with one Fermi level, in the limit of few defects. A defect that moves the Fermi level also moves all the peaks together, which isn't counted. A charged defect's own potential is counted, with no screening by free carriers or by a nearby defect of the other sign. The initial-state part is from the Kohn–Sham core level in the ground state, and the screening part is the rest, which is negative where the electrons screen the hole better than at the reference. The final state is the one that an SCF with a closed shell reached, and there are no satellites, widths or intensities. Few atoms lie beside a dilute defect, so a shift doesn't show that its peak could be seen. A small v is a vacancy.", "lab_check": "This method missed its lab check, whose mark was a mean miss of 25%. On 36 shifts of a host's atom with one or two known bonds changed, r²SCAN's mean miss was 0.63 eV, or 56% of the measured shifts' mean size (59% in HSE06 and 52% in PBEsol). Of the 34 that were measured at 0.3 eV or more, it gave 33 the right sign and 1 almost no shift, but it gave the smaller shift of Si–H in silicon the wrong sign. All are lines of O, C, Si, Ge or As, so no metal's line was checked, and none was measured at a lone defect in a bulk crystal. They are of the same bond at a surface, at an interface or in a film, where its strain, screening and charge differ. Our shift was too large in 13 of the 14 where our defect was charged (mostly O–H), and too small in 15 of the 22 where it was neutral. On 6 shifts between two forms of a guest, mostly in heavily doped or implanted samples, r²SCAN's mean miss was 2.55 eV (89%), with every sign right. Most of that miss is from two shifts in SiO₂ between forms of opposite charge, which it made about 2.5 times too large.", "known_error": "In our tests in r²SCAN, a cell about twice as large moved 35 shifts at 16 charged defects by a mean 0.02 eV (1.5% of their mean size) and at most 0.08, and 12 shifts at 6 neutral ones by a mean 0.04 eV (6%) and at most 0.15, at a deep defect in silicon. A cutoff of 600 eV with harder PAW files for the light elements moved 20 shifts by a mean 0.01 eV (0.7%). Like atoms' core levels in the perfect cells differ by up to 0.04 eV, and mostly by under 0.01, so a shift of under 0.1 eV means little. Searching 61 defects again, with three times the random moves, found a lower state at 7 of their 183 stable charges (4%).", "notes": ["In our test on one pair of gas molecules, the frozen core of this PAW file for Ta made the Ta 4f shift 16% larger than all-electron ΔSCF's in PySCF."], "lines": [{"line": "In 3d", "atom": "In1", "which": "the defect's own In", "neighbours_in_r²SCAN": "7 O at 2.10 to 2.38 Å", "Bader_charge_in_r²SCAN_e": 2.02, "against": "the line of In_Hf(-1) in the same crystal", "shift_eV": {"r²SCAN": 0.27, "HSE06": 0.28, "PBEsol": 0.25}, "agreement_between_methods": "The three methods agree on the sign. They span 0.03 eV, or 11% of their mean size.", "parts_in_r²SCAN_eV": {"initial_state": 0.27, "screening": 0.0}, "alignment_and_images_included_in_r²SCAN_eV": 0.13, "reference_sites_in_r²SCAN": [{"neighbours": "7 O at 2.10 to 2.39 Å", "Bader_charge_e": 2.01}]}, {"line": "Ta 4f", "atom": "Ta2", "which": "the defect's own Ta", "neighbours_in_r²SCAN": "7 O at 1.93 to 2.22 Å", "Bader_charge_in_r²SCAN_e": 2.93, "against": "the line of Ta_Hf(+1) in the same crystal", "shift_eV": {"r²SCAN": -0.32, "HSE06": -0.33, "PBEsol": -0.31}, "agreement_between_methods": "The three methods agree on the sign. They span 0.02 eV, or 6% of their mean size.", "parts_in_r²SCAN_eV": {"initial_state": -0.32, "screening": 0.0}, "alignment_and_images_included_in_r²SCAN_eV": -0.18, "reference_sites_in_r²SCAN": [{"neighbours": "7 O at 1.94 to 2.21 Å", "Bader_charge_e": 2.94}]}, {"line": "O 1s", "atom": "O3", "which": "the O whose bonds the defect changes most, or one of several such, which is on or near a site of its own, 1.9 Å from the nearest part of the defect", "neighbours_in_r²SCAN": "1 Ta at 1.93 Å, 1 Hf at 2.08 Å and 1 In at 2.29 Å", "Bader_charge_in_r²SCAN_e": -1.24, "against": "the line of O on the same kind of site in the perfect crystal", "shift_eV": {"r²SCAN": 0.05, "HSE06": 0.04, "PBEsol": 0.03}, "shift_from_the_mean_line_of_all_its_sites_eV": {"r²SCAN": -0.2, "HSE06": -0.22, "PBEsol": -0.21}, "agreement_between_methods": "The three methods agree that it's within 0.1 eV of zero. They span 0.02 eV.", "parts_in_r²SCAN_eV": {"initial_state": 0.25, "screening": -0.2}, "alignment_and_images_included_in_r²SCAN_eV": -0.05, "reference_sites_in_r²SCAN": [{"share": 0.5, "neighbours": "4 Hf at 2.14 to 2.25 Å", "Bader_charge_e": -1.35, "shift_from_the_mean_eV": 0.24}, {"is_this_atom's": true, "share": 0.5, "neighbours": "3 Hf at 2.04 to 2.14 Å", "Bader_charge_e": -1.29, "shift_from_the_mean_eV": -0.24}]}], "structure_in_r²SCAN": {"shape": "One In lies on a 7-fold site of Hf, with 7 O at 2.10 to 2.38 Å. One Ta lies on a 7-fold site of Hf, with 7 O at 1.93 to 2.22 Å. Those two atoms are 3.31 Å apart.", "largest_force_eV_per_Å": 0.04, "triplet_above_the_closed_shell_at_this_structure_and_k_point_eV": 4.34, "nearest_and_most_shifted_atoms": {"columns": "atom, x, y and z (Å from the defect's middle), Bader charge (e), and initial-state shift (eV; Hf 4f, In 3d, O 1s and Ta 4f) from its own site in the perfect crystal, or for one of the defect's own atoms from its reference", "rows": ["In1 -1.218 0.202 -1.099 +2.02 +0.27", "Ta2 1.218 -0.202 1.100 +2.93 -0.32", "O3 -0.368 0.889 0.917 -1.24 +0.25", "O4 0.078 -1.639 1.776 -1.25 +0.56", "O5 0.587 -0.829 -0.725 -1.25 +0.21", "O6 1.860 1.242 2.450 -1.32 +0.30", "O7 -0.069 1.807 -1.828 -1.28 -0.24", "O8 2.790 -1.267 0.167 -1.33 +0.21", "O9 -1.915 -1.245 -2.546 -1.33 -0.10", "O10 2.332 -1.197 2.691 -1.33 +0.27", "O11 -2.790 1.381 -0.069 -1.35 -0.15", "O12 2.282 1.335 -0.101 -1.34 +0.10", "O13 -2.344 -1.346 0.125 -1.33 -0.08", "O14 -2.434 1.346 -2.797 -1.34 -0.33", "Hf15 0.802 -2.348 3.709 +2.65 +0.09", "Hf16 -3.455 -2.332 -1.530 +2.65 -0.05"]}, "references": {"In_Hf(-1)": "One In lies on a 7-fold site of Hf, with 7 O at 2.10 to 2.39 Å.", "Ta_Hf(+1)": "One Ta lies on a 7-fold site of Hf, with 7 O at 1.94 to 2.21 Å."}, "primitive_cell_Å": ["5.1136 0.0000 -0.0068", "0.0000 5.1816 0.0000", "-0.8647 0.0000 5.2237"], "supercell_matrix": [[-1, 2, -1], [1, 2, 1], [2, -1, -1]], "nearest_image_Å": 12.4}, "run_times": ["r²SCAN relaxation in VASP, with core levels and a triplet's single point, 3 runs (144 atoms): 773 to 991 s each on 16 vCPUs (AMD EPYC, Intel Xeon).", "r²SCAN relaxation of the perfect cell in VASP, with core levels and Bader charges (144 atoms): 341 s on 16 vCPUs (AMD EPYC).", "r²SCAN single point in VASP, and its Bader charges in critic2, 4 runs (144 atoms): 268 to 371 s each on 16 vCPUs (AMD EPYC, Intel Xeon).", "r²SCAN single points without a core hole and with each, in VASP, from a semilocal warm-up, 4 runs (144 atoms): 608 to 2,929 s each on 16 vCPUs (AMD EPYC).", "HSE06 single point without a core hole, in VASP, from a semilocal warm-up, 4 runs (144 atoms): 1,096 to 1,951 s each on 16 vCPUs (AMD EPYC, Intel Xeon).", "HSE06 single point with a core hole, in VASP, from a semilocal warm-up, 7 runs (144 atoms): 1,254 to 2,304 s each on 16 vCPUs (AMD EPYC, Intel Xeon).", "PBEsol single points without a core hole and with each, in VASP, from a semilocal warm-up, 4 runs (144 atoms): 286 to 955 s each on 16 vCPUs (AMD EPYC).", "PBEsol single point without a core hole, in VASP, from a semilocal warm-up (144 atoms): 222 s on 16 vCPUs (AMD EPYC)."]}